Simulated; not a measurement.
{"formula": "CaAlSiH", "space_group": "P3m1", "property": "Raman spectrum", "method": {"name": "harmonic modes at Γ, from force constants, Born charges and Raman tensors by perturbation theory in r²SCAN, with Placzek's formula for a powder's areas at 532 nm and 300 K, off resonance", "program": "The DFT code, with our own scripts for the modes, their symmetries and their areas", "known_error": "In our tests on 40 insulators, half of 110 measured Raman lines were met within 1.4%, and nine in ten within 7%; the line of largest area was the one that is measured strongest in 8 of 10 crystals (whose spectra we took from memory), and no efficiency was set against a measured one."}, "notes": ["Strongest means of largest area. Widths aren't calculated, and a narrow line may stand taller.", "Only a few kinds of bond are examined in naming a mode's motion, so it may also stretch others.", "Stability away from Γ wasn't calculated."], "caution": "Some of these results are doubtful; see the notes after them.", "structure": {"cell": {"a": 4.126, "c": 4.732}, "sites": [["Ca", "1a", 0, 0, 0], ["Al", "1b", "1/3", "2/3", 0.4578], ["Si", "1c", "2/3", "1/3", 0.5671], ["H", "1b", "1/3", "2/3", 0.0916]], "relaxed_in": "r²SCAN", "starting_structure": "a calculated one from the Materials Project"}, "values": {"lines_allowed_by_symmetry": 6, "strongest_line_cm-1": 171, "strongest_line_percent_of_area": 41, "strongest_line_efficiency_1e-9_per_cm_per_sr": 2900, "total_efficiency_1e-9_per_cm_per_sr": 7100, "lines": [{"frequency_cm-1": 171, "symmetry": "E", "area_percent_of_strongest": 100, "kinetic_energy_and_motion": "Ca 58%, Si 23%, Al 19%"}, {"frequency_cm-1": 180, "symmetry": "A1", "area_percent_of_strongest": 28, "kinetic_energy_and_motion": "Ca 49%, Si 49%"}, {"frequency_cm-1": 264, "symmetry": "A1", "area_percent_of_strongest": 40, "kinetic_energy_and_motion": "Al 68%, Si 22%; shifts AlH groups"}, {"frequency_cm-1": 444, "symmetry": "E", "area_percent_of_strongest": 2, "kinetic_energy_and_motion": "Al 53%, Si 47%; stretches Al–Si"}, {"frequency_cm-1": 760, "symmetry": "E", "area_percent_of_strongest": 9, "kinetic_energy_and_motion": "H 99%; turns AlH groups"}, {"frequency_cm-1": 1308, "symmetry": "A1", "area_percent_of_strongest": 62, "kinetic_energy_and_motion": "H 98%; stretches Al–H"}], "optical_modes_by_where_symmetry_allows_them": {"Raman and infrared": "3A1 + 3E"}, "mean_electronic_permittivity": 12.11}, "ground_state": {"method": "r²SCAN", "program": "dft", "energy_above_hull_meV_per_atom": 5, "magnetic_order": "none"}, "notes_on_the_results": {"notes": ["With a least direct gap of only 1.45 eV in r²SCAN, the Raman strengths are rough, and in our test a gap of 1.2 eV gave ZnO the wrong strongest line. They grow fast as a gap narrows, so any error in the gap shows in them, and a laser of 2.33 eV that is near the real gap, or above it, gives other strengths, by resonance.", "Polar modes are given at their transverse frequencies, with only the Raman area that is scattered within about 15 cm⁻¹ of those. Their longitudinal and oblique waves scatter at other frequencies, up to 1376 cm⁻¹, and are left out of the lines, the total and the shares.", "The remaining notes are on the crystal's structure and ground state.", "At its size, the gap in r²SCAN is typically 20 to 40% too narrow, by our tests, and can be under half the real one."]}, "run_times": {"this_property": ["r²SCAN DFPT Γ-point phonons, permittivity and Born charges with their ground state (4 atoms, 448 k-points, 1,584-point k-mesh for the density and further k-points of its own for the field's response): 21 s on 16 vCPUs (AMD EPYC).", "r²SCAN DFPT Raman tensors and χ⁽²⁾ with their ground state (4 atoms, 180 k-points, 900-point k-mesh for the density and further k-points of its own for the field's response): 92 s on 16 vCPUs (AMD EPYC).", "Together these used 30 vCPU-minutes."]}}